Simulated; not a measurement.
{"formula": "Hf6In5Sb", "space_group": "Cmmm", "property": "orbital make-up of the electronic states", "method": {"name": "r²SCAN, with Löwdin's projections of the states", "program": "our DFT code", "known_error": "In our tests on 61 crystals, our DFT code and VASP agreed within 0.05 eV on a centre and 1 point on a share nine times in ten, but another choice of orbitals often changes a share by 10 to 60% of itself, and typically moves a centre by 0.1 eV, or by 0.3 for an early metal's d and 0.7 for a metal's p."}, "notes": ["Our DFT code projects the states on free atoms' orbitals, made orthogonal by Löwdin's method, and our own script averages over energy, so counts and shares are approximate.", "A shell's centre is the mean energy of the middle 80% of its filled states, over all its element's atoms, and its marks are the means around their 10% and 90% points. Its count includes its share of the bonds, so a formally empty shell has one too.", "Energies are from the Fermi level, and states are counted down to −17 eV. A shell may have gaps between its marks, so its centre is a mean and needn't be a level. Weight in a distant band can pull a mark far out, and the centre too.", "Densities of states are of both spins, and are converged to about 5%, except beside narrow peaks and in dips. Those at the Fermi level are averaged over about 0.1 eV, so beside a steep edge they take in its tail.", "The rest of the states lies in shells that aren't named, such as most elements' outer s, or in no orbital, as between the atoms. Most metals' empty p shells aren't projected on, so their neighbours' counts and shares take in part of that weight.", "These states are calculated without spin–orbit coupling, which would split Hf 5d, In 5p and Sb 5p."], "structure": {"cell": {"a": 4.397, "b": 13.315, "c": 8.791}, "sites": [["Hf", "4k", 0, 0, 0.256], ["Hf", "8n", 0, 0.3341, 0.2495], ["In", "2b", 0.5, 0, 0], ["In", "4i", 0, 0.1659, 0], ["In", "4j", 0, 0.1734, 0.5], ["Sb", "2c", 0.5, 0, 0.5]], "relaxed_in": "r²SCAN", "starting_structure": "a calculated one from the Alexandria database"}, "values": {"filled_shells": {"Hf 5d": {"electrons_per_atom": 3.1, "centre_eV": -1.92, "lower_mark_eV": -5.6, "upper_mark_eV": -0.4}, "In 5s": {"electrons_per_atom": 1.0, "centre_eV": -6.38, "lower_mark_eV": -8.9, "upper_mark_eV": -2.7}, "In 5p": {"electrons_per_atom": 2.3, "centre_eV": -3.29, "lower_mark_eV": -7.5, "upper_mark_eV": -0.9}, "Sb 5s": {"electrons_per_atom": 1.4, "centre_eV": -10.44, "lower_mark_eV": -11.5, "upper_mark_eV": -4.8}, "Sb 5p": {"electrons_per_atom": 3.3, "centre_eV": -4.25, "lower_mark_eV": -6.9, "upper_mark_eV": -1.7}}, "states_at_the_fermi_level_per_eV_per_atom": 0.51, "mean_states_per_eV_per_atom_in_ranges_from_the_fermi_level": {"−1.5 to 0 eV": 0.69, "−0.3 to 0 eV": 0.56, "0 to 0.3 eV": 0.5, "0 to 1.5 eV": 0.53}, "shares_at_the_fermi_level_percent": {"Hf 5d": 71, "In 5p": 13, "Sb 5p": 3, "In 5s": 3, "Sb 5s": 1, "the rest": 9}, "states_at_the_fermi_level_per_eV_per_atom_of_its_element": {"Hf 5d": 0.73, "In 5s": 0.035, "In 5p": 0.16, "Sb 5s": 0.049, "Sb 5p": 0.18}}, "ground_state": {"method": "r²SCAN", "program": "our DFT code", "energy_above_hull_meV_per_atom": 84, "magnetic_order": "none"}, "notes_on_the_results": {"notes": ["Within 1.5 eV of the Fermi level the density of states, per eV and atom and averaged over about 0.1 eV, is highest (0.86) at −0.85 eV. It stays above half of that from −1.33 to +0.53 eV. Within 1.5 eV of the Fermi level it is lowest (0.39) at the lower end of that range."]}, "run_times": {"this_property": ["Our DFT code, r²SCAN single point with density of states (12 atoms, 324 k-points, 2,048-point k-mesh for the density of states): 2.5 min on 16 vCPUs (Intel Xeon)."]}}